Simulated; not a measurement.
{"formula": "V5As3", "space_group": "I4/mcm", "property": "surface energy and work function", "of": {"face": "(1 0 1)", "termination": "V, with As at 0.36 Å beneath it as cut"}, "method": {"name": "r²SCAN on a slab", "program": "dft", "known_error": "In our r²SCAN tests on four faces of Fe and Ni, work functions were 0.25 to 1.0 eV too low, and Fe's mean surface energy matched measurement; other magnets' are untested."}, "notes": ["The slab was started in the crystal's magnetic order, and no other was tried at the face.", "The surface stress is rough: in our test on one face of a metal, it went from 0.8 to 1.9 N/m with the mesh and the thickness.", "The moments are sizes, for each element's outermost atoms, however deep those lie. Each is within a sphere whose radius is about 0.4 of its atom's shortest bond, so a change in that bond at the face changes the value by that alone.", "The cut breaks 31.4 V–As (2.51 to 2.78 Å), 29.5 V–V (2.45 to 3.24 Å) and 2.0 As–As (2.45 Å) bonds per nm², for the two new faces together.", "The slab is bare and stoichiometric. A learned potential (PET-OMat) chose its cut and starting positions, from which r²SCAN relaxed it. A reconstruction may have been missed, and no other thickness was tried.", "The remaining notes are on the crystal's structure and ground state.", "A real form can lie above another if it is made at high pressure or temperature. DFT can also misrank two forms, as r²SCAN puts rutile above anatase, and hcp Co above bcc.", "r²SCAN can give a metal moments that are too large, or that the real one lacks, and can choose the wrong order."], "caution": "The crystal's structure or ground state is in some doubt; see the notes after the results.", "structure": {"cell": {"a": 9.513, "c": 4.906}, "sites": [["V", "4b", 0, 0.5, 0.25], ["V", "16k", 0.0801, 0.2272, 0], ["As", "4a", 0, 0, 0.25], ["As", "8h", 0.1625, 0.6625, 0]], "relaxed_in": "r²SCAN", "starting_structure": "a calculated one from the Materials Project", "slab": {"atoms": 48, "thickness_A": 13.1, "surface_cell": {"a": 7.16, "b": 7.16, "gamma": 83.3}}}, "values": {"surface_energy_J_per_m2": 1.05, "work_function_eV": 4.12, "tensile_surface_stress_averaged_over_directions_N_per_m": 0.9, "outer_atoms_move_out_from_slab_middle_A": {"V": -0.28}, "moment_within_spheres_of_topmost_atoms_μB": {"V": 1.71}, "their_moment_within_spheres_in_the_crystal_μB": {"V": 1.11}}, "ground_state": {"method": "r²SCAN", "program": "dft", "energy_above_hull_meV_per_atom": 99, "magnetic_order": "antiferromagnetic"}, "notes_on_the_results": {"notes": ["The remaining notes are on the crystal's structure and ground state.", "Another structure of this formula, one from the Materials Project in space group Pnma, lies 74 meV per atom below the crystal."]}, "run_times": {"this_property": ["The learned potential PET-OMat, first guess at the structure, which DFT may not use (16 atoms): 8 s on 4 vCPUs (Intel Xeon).", "The learned potential PET-OMat, screening and relaxations of candidate slabs, 3 runs (at most 96 atoms): from 56 s (1 face) to 4.2 min (12 faces) on 16 vCPUs, summing to 6.2 min.", "r²SCAN relaxation in a fixed cell, 3 runs (spin-polarised, cell with vacuum): from 2.8 min (48 atoms, 32 k-points, 7 steps) to 4.2 min (64 atoms, 24 k-points, 8 steps) on 16 vCPUs, summing to 9.9 min.", "r²SCAN single point, 6 runs (spin-polarised): from 97 s (16 atoms, 1,008 k-points) to 6.5 min (32 atoms, 600 k-points) on 16 vCPUs, summing to 22 min.", "Together these used 10 vCPU-hours.", "These runs were for 3 cuts of its faces together."]}}